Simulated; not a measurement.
{"material": "amorphous SiO₂/largely crystalline HfO₂ with an oxide layer of B", "family": "dipole layers between amorphous silica and largely crystalline hafnia", "design": {"dopant": "B", "codopant": null, "share": 50}, "added_cations_1e14_per_cm2": {"B": 7.26}, "method": "Learned potentials made this structure. NEP89 quenched the two films, and PET-MAD relaxed them, and then, with every mass set to 25 u, melted the middle of the stack at 5000 K, held it at 3200 K for 4.5 ps, cooled it to 1400 K in 9 ps and then to 100 K, and relaxed it. r²SCAN at 500 eV (PAW, Γ point, dipole correction) then relaxed it for up to 12 steps, towards 0.12 eV/Å. Atoms tagged 0 stayed where the potentials put them, and those tagged 2 moved as one body. A threshold shift is the vacuum step of a blank, which is the same stack with a layer of HfO₂, less this stack's.", "check_against_measurements": "This method missed its check: for six elements, differences between mean shifts were 0.32 V off, where 0.25 was allowed and predicting no change gives 0.44. That supports a large change's direction, and not its size. The other quantities are unchecked. No measured shift was compared for B.", "limits": "There is no silicon channel, gate metal or fixed charge, and the layer was put at the interface by hand. The potentials have no explicit long-range electrostatics. PET-MAD's energies favour large dipoles more than r²SCAN's do, so it probably exaggerates differences between layers. The slab's free faces can set its gap.", "note": "This is one small glass. Its step scatters by about 0.8 V from glass to glass, so only the mean of many is a prediction. A state's shares are as the DFT code divides it among the atoms, and another division would give other shares.", "caution": "Some of these results are doubtful; see the notes after them.", "zero_of_the_shifts": "The blank only adds HfO₂ to HfO₂, which should shift nothing, yet its vacuum step lies 0.26 ± 0.05 V from that of the stack with no layer, for an unknown cause. So the zero of these shifts is unsure by about that much, and those from the blank were mostly more negative than the measured ones. This layer's mean shift is negative from the blank and positive from the stack with no layer, so the calculation doesn't show which way it moves a threshold.", "threshold_shift_of_all_cells_V": {"mean": -0.07, "standard_error": 0.08, "cells": 127, "mean_from_the_stack_with_no_layer": 0.189}, "r2SCAN": {"vacuum_step_hafnia_less_silica_eV": -2.124, "slab_gap_eV": 4.09, "highest_filled_state_shares": {"O": 0.94, "Si": 0.0, "Hf": 0.03, "B": 0.03}, "lowest_empty_state_shares": {"O": 0.39, "Si": 0.0, "Hf": 0.61, "B": 0.0}, "threshold_shift_V": 0.228, "largest_force_left_eV_per_angstrom": 0.094, "dopants": {"B": {"effective_coordination_number": 2.95, "oxygen_bond_angstrom": 1.366, "share_of_its_oxygens_on_Si": 0.32, "share_of_its_oxygens_on_Hf": 0.42}}, "Si_O_Si_bridges": 45, "oxygens_on_one_Si": 6, "O_O_bonds": 0}, "structure_from_the_learned_potentials": {"cell_angstrom": [10.5, 10.5, 29.0], "elements": "O O O O Si Si O Si Si Si Si O O Si O O O O Si O O O Si O O O Si Si O Si Si Si Si O O O O Si O O O Si O Si O O O O Si O O O O O O Si Si O Si O O O O O Si O O O O Si O O Hf O O O O O O O O O O O O O O Hf O Hf O Hf O O Hf O O O O O Hf Hf O Hf O O O O O Hf O Hf Hf Hf O Hf O Hf O Hf O O O O O O Hf Hf Hf O Hf O O O Hf Hf Hf O O O O Hf Hf O O O O B B B B O O B O B O O B B O O O O", "tags": "11100110101111110100100100100100010101110111101110000011010011101010010111211112112221122211221212112121222222211222121212121112221211212112111211111111111111111111", "positions_angstrom": [[1.924, 4.135, 13.782], [3.564, 6.203, 13.489], [3.009, 0.66, 18.077], [1.158, 9.436, 7.436], [10.282, 9.322, 8.243], [7.408, 5.841, 12.254], [2.413, 9.868, 12.374], [3.871, 9.848, 6.751], [1.264, 3.399, 12.538], [7.702, 5.45, 6.702], [3.672, 0.29, 9.608], [4.528, 7.446, 15.83], [0.747, 6.326, 10.874], [10.441, 6.858, 12.177], [4.499, 6.76, 11.156], [1.754, 3.962, 11.109], [6.388, 6.367, 6.503], [0.075, 0.499, 11.664], [8.786, 3.986, 9.095], [4.925, 8.612, 6.581], [10.284, 4.526, 9.307], [4.45, 1.598, 9.072], [5.206, 7.167, 7.264], [8.33, 9.793, 11.842], [5.641, 7.363, 8.829], [8.546, 9.056, 5.663], [4.741, 7.0, 12.747], [4.771, 2.083, 7.559], [7.656, 3.997, 5.968], [1.141, 4.982, 10.024], [1.164, 9.407, 5.825], [3.706, 4.853, 8.159], [9.131, 0.048, 6.066], [4.866, 4.905, 9.302], [3.899, 6.18, 7.223], [8.302, 3.403, 10.51], [9.299, 10.493, 7.695], [8.597, 3.241, 12.107], [4.433, 0.746, 13.089], [4.619, 8.572, 13.04], [9.624, 7.906, 7.782], [9.859, 9.596, 11.352], [4.015, 4.444, 15.336], [8.078, 0.289, 13.126], [4.486, 10.011, 10.774], [0.422, 7.996, 5.416], [2.255, 0.8, 10.22], [6.887, 5.878, 10.717], [5.495, 6.235, 9.992], [3.931, 3.467, 7.327], [6.352, 2.299, 7.427], [4.395, 0.877, 6.516], [0.125, 0.099, 5.359], [2.744, 9.601, 5.566], [3.259, 4.49, 18.033], [1.669, 0.651, 11.733], [9.46, 7.758, 6.146], [0.046, 8.451, 12.24], [7.792, 2.586, 6.773], [8.871, 6.288, 5.926], [7.641, 4.343, 12.806], [8.16, 1.793, 12.579], [8.868, 6.524, 12.208], [8.246, 1.367, 5.783], [4.031, 9.872, 12.337], [8.867, 2.793, 7.984], [1.872, 1.927, 12.662], [2.251, 5.004, 8.858], [7.91, 5.144, 8.308], [2.876, 5.188, 14.508], [3.472, 9.816, 8.338], [10.229, 9.281, 9.826], [2.036, 2.59, 18.134], [5.699, 8.342, 17.637], [1.526, 9.525, 23.638], [5.681, 6.233, 19.517], [0.364, 7.794, 17.411], [0.765, 4.268, 17.897], [5.74, 9.439, 19.874], [6.768, 6.027, 23.641], [3.209, 9.447, 20.01], [0.617, 2.578, 19.839], [1.84, 7.775, 21.821], [9.584, 9.53, 23.588], [9.58, 6.034, 23.596], [8.505, 0.64, 18.009], [8.588, 4.261, 17.942], [5.621, 0.778, 23.21], [4.371, 4.285, 21.628], [8.213, 6.031, 22.119], [8.52, 2.517, 19.89], [4.448, 7.878, 19.483], [4.37, 0.778, 21.623], [7.096, 4.28, 21.825], [7.296, 5.773, 18.346], [7.095, 0.779, 21.825], [3.135, 6.14, 19.936], [4.326, 6.037, 23.586], [8.522, 5.93, 20.024], [1.795, 5.986, 15.568], [5.625, 4.279, 23.213], [4.368, 0.598, 19.519], [7.095, 7.779, 21.828], [4.497, 4.487, 19.558], [1.844, 0.778, 21.821], [9.623, 0.779, 21.635], [9.582, 2.529, 23.59], [6.769, 9.529, 23.641], [1.841, 4.281, 21.816], [2.958, 9.527, 22.105], [4.328, 9.53, 23.578], [9.936, 0.879, 19.476], [1.481, 9.918, 17.381], [0.378, 0.777, 23.216], [9.622, 4.281, 21.636], [5.62, 7.778, 23.214], [10.142, 3.521, 12.527], [0.379, 4.278, 23.217], [6.5, 6.33, 16.598], [0.376, 7.776, 23.219], [0.447, 9.555, 19.234], [1.525, 6.024, 23.639], [8.507, 9.562, 20.042], [1.525, 2.531, 23.632], [6.178, 3.91, 18.708], [3.524, 2.554, 19.84], [7.42, 2.44, 17.999], [2.961, 6.029, 22.108], [8.211, 9.529, 22.117], [4.328, 2.53, 23.577], [9.926, 4.248, 19.5], [6.769, 2.529, 23.637], [6.029, 0.968, 18.438], [3.159, 7.612, 17.784], [8.213, 2.529, 22.116], [9.796, 7.855, 19.502], [2.96, 2.53, 22.103], [2.69, 2.669, 16.245], [0.574, 1.214, 17.76], [9.623, 7.776, 21.635], [0.489, 6.172, 19.547], [1.855, 5.965, 18.098], [7.185, 9.606, 18.489], [4.37, 7.777, 21.625], [0.51, 10.139, 15.668], [8.218, 7.74, 18.266], [2.888, 9.197, 16.072], [3.53, 8.14, 16.486], [0.614, 6.33, 14.873], [6.124, 2.487, 15.519], [9.947, 7.774, 16.358], [0.668, 6.324, 13.525], [5.078, 2.682, 16.404], [5.639, 7.345, 16.623], [9.144, 0.009, 14.285], [3.874, 3.236, 15.987], [7.371, 2.419, 16.011], [6.253, 6.543, 13.145], [9.761, 9.866, 15.305], [5.612, 1.047, 13.666], [6.587, 0.076, 13.69], [9.114, 8.813, 15.985], [9.978, 6.681, 15.526], [5.784, 2.275, 14.208]]}, "structure_after_r2SCAN": {"cell_angstrom": [10.5, 10.5, 29.0], "elements": "O O O O Si Si O Si Si Si Si O O Si O O O O Si O O O Si O O O Si Si O Si Si Si Si O O O O Si O O O Si O Si O O O O Si O O O O O O Si Si O Si O O O O O Si O O O O Si O O Hf O O O O O O O O O O O O O O Hf O Hf O Hf O O Hf O O O O O Hf Hf O Hf O O O O O Hf O Hf Hf Hf O Hf O Hf O Hf O O O O O O Hf Hf Hf O Hf O O O Hf Hf Hf O O O O Hf Hf O O O O B B B B O O B O B O O B B O O O O", "tags": "11100110101111110100100100100100010101110111101110000011010011101010010111211112112221122211221212112121222222211222121212121112221211212112111211111111111111111111", "positions_angstrom": [[2.117, 4.367, 13.488], [3.671, 6.504, 13.598], [3.337, 1.058, 18.295], [1.158, 9.436, 7.436], [10.282, 9.322, 8.243], [7.478, 5.805, 12.228], [2.74, 9.957, 12.559], [3.871, 9.848, 6.751], [1.366, 3.382, 12.482], [7.702, 5.45, 6.702], [3.727, 0.268, 9.613], [4.874, 7.856, 16.013], [0.869, 6.077, 11.088], [10.499, 6.76, 12.271], [4.58, 6.797, 11.2], [1.712, 3.666, 10.934], [6.388, 6.367, 6.503], [0.28, 0.382, 11.814], [8.786, 3.986, 9.095], [4.925, 8.612, 6.581], [10.265, 4.597, 9.274], [4.45, 1.598, 9.072], [5.206, 7.167, 7.264], [8.532, 9.727, 12.048], [5.641, 7.363, 8.829], [8.546, 9.056, 5.663], [4.904, 7.097, 12.765], [4.771, 2.083, 7.559], [7.656, 3.997, 5.968], [1.151, 4.868, 10.019], [1.164, 9.407, 5.825], [3.706, 4.853, 8.159], [9.131, 0.048, 6.066], [4.849, 4.923, 9.321], [3.899, 6.18, 7.223], [8.404, 3.362, 10.527], [9.299, 10.493, 7.695], [8.709, 3.213, 12.125], [4.92, 0.829, 12.941], [4.994, 8.678, 13.001], [9.624, 7.906, 7.782], [10.016, 9.529, 11.415], [4.149, 4.526, 15.185], [8.328, 0.297, 13.277], [4.622, 9.99, 10.714], [0.422, 7.996, 5.416], [2.356, 0.738, 10.335], [6.909, 5.834, 10.709], [5.516, 6.239, 10.001], [3.931, 3.467, 7.327], [6.352, 2.299, 7.427], [4.395, 0.877, 6.516], [0.125, 0.099, 5.359], [2.744, 9.601, 5.566], [3.601, 4.865, 18.222], [1.859, 0.628, 11.88], [9.46, 7.758, 6.146], [0.266, 8.334, 12.183], [7.792, 2.586, 6.773], [8.871, 6.288, 5.926], [7.743, 4.32, 12.802], [8.283, 1.759, 12.603], [8.916, 6.526, 12.126], [8.246, 1.367, 5.783], [4.347, 9.959, 12.315], [8.867, 2.793, 7.984], [1.993, 1.942, 12.788], [2.251, 5.004, 8.858], [7.91, 5.144, 8.308], [2.989, 5.321, 14.425], [3.472, 9.816, 8.338], [10.225, 9.32, 9.839], [2.355, 2.97, 18.37], [6.03, 8.753, 17.837], [1.896, 9.92, 23.86], [6.018, 6.617, 19.694], [0.755, 8.118, 17.567], [1.099, 4.665, 18.174], [6.072, 9.82, 20.101], [7.139, 6.422, 23.863], [3.551, 9.825, 20.222], [0.953, 2.96, 20.08], [2.211, 8.169, 22.044], [9.954, 9.925, 23.811], [9.951, 6.429, 23.818], [8.83, 1.012, 18.216], [8.924, 4.62, 18.155], [5.992, 1.172, 23.432], [4.741, 4.679, 21.85], [8.583, 6.425, 22.341], [8.861, 2.895, 20.12], [4.784, 8.262, 19.684], [4.741, 1.172, 21.845], [7.467, 4.674, 22.047], [7.636, 6.153, 18.532], [7.466, 1.173, 22.047], [3.482, 6.525, 20.148], [4.697, 6.432, 23.808], [8.852, 6.324, 20.222], [1.95, 6.002, 15.556], [5.995, 4.674, 23.435], [4.694, 0.994, 19.733], [7.465, 8.174, 22.05], [4.836, 4.868, 19.747], [2.214, 1.172, 22.043], [9.993, 1.173, 21.857], [9.953, 2.923, 23.812], [7.14, 9.924, 23.863], [2.212, 4.676, 22.038], [3.329, 9.921, 22.327], [4.698, 9.924, 23.8], [10.267, 1.258, 19.696], [1.787, 10.3, 17.574], [0.749, 1.172, 23.438], [9.992, 4.676, 21.858], [5.991, 8.173, 23.436], [10.244, 3.511, 12.581], [0.749, 4.672, 23.439], [6.845, 6.744, 16.803], [0.746, 8.171, 23.442], [0.777, 9.912, 19.421], [1.895, 6.418, 23.861], [8.851, 9.953, 20.263], [1.896, 2.925, 23.854], [6.5, 4.288, 18.866], [3.868, 2.948, 20.072], [7.761, 2.818, 18.183], [3.332, 6.423, 22.33], [8.581, 9.924, 22.339], [4.698, 2.924, 23.799], [10.254, 4.625, 19.727], [7.14, 2.923, 23.859], [6.366, 1.377, 18.696], [3.512, 7.958, 17.964], [8.583, 2.923, 22.338], [10.129, 8.235, 19.718], [3.33, 2.925, 22.325], [2.77, 3.033, 16.426], [0.891, 1.595, 18.017], [9.994, 8.17, 21.857], [0.83, 6.57, 19.8], [2.182, 6.346, 18.348], [7.505, 10.0, 18.725], [4.741, 8.172, 21.847], [0.754, 10.546, 15.929], [8.576, 8.15, 18.452], [3.203, 9.58, 16.282], [3.863, 8.52, 16.671], [0.678, 6.31, 15.083], [6.228, 2.655, 15.727], [10.322, 7.926, 16.538], [0.441, 6.32, 13.76], [5.153, 2.93, 16.548], [5.978, 7.758, 16.815], [9.495, 0.183, 14.372], [3.982, 3.464, 16.041], [7.477, 2.734, 16.235], [6.356, 6.492, 13.166], [10.118, 10.079, 15.412], [5.921, 1.074, 13.816], [6.905, 0.125, 14.018], [9.579, 8.897, 15.932], [10.233, 6.66, 16.008], [5.914, 2.258, 14.458]]}, "notes_on_the_results": {"known_limit": "The melt's height was fixed by an assumed volume for each oxide, mostly near its crystal's, so the added thickness largely repeats that input, and says little about which volumes suit a glass. Also, the blank's own HfO₂ opens about two Si–O–Si bridges a cell, and leaves about four more oxygens on one Si, so a gain in bridges against the blank needn't mean that a layer makes any. "}, "run_times": ["melt and quench of 2 cells with the learned potential PET-MAD, 64 runs (164 atoms): 2,351 to 4,803 s each on 4 vCPUs (AMD EPYC, Intel Xeon).", "r²SCAN relaxation, 128 runs (164 atoms): 96 to 655 s each on 16 vCPUs (AMD EPYC, Intel Xeon).", "HSE06 single point, 4 runs (164 atoms): 414 to 902 s each on 16 vCPUs (AMD EPYC, Intel Xeon)."]}